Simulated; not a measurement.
{"formula": "YCu6Al6", "space_group": "Immm", "property": "plasma frequency and Fermi velocity", "method": {"name": "r²SCAN", "program": "The DFT code and BoltzTraP2 26.3.1", "known_error": "In our tests on 28 metals, its plasma frequencies missed the measured ones by 13% in the median and were mostly too high, most of all in the magnets Fe and FeSn, at 1.7 and 2.6 times the measured."}, "notes": ["BoltzTraP2 interpolated the bands from 1245 irreducible k-points. The sums over the Fermi surface are at 300 K, without spin–orbit coupling. The plasma frequency is Drude's, unscreened. All electrons are taken to have one mean free path λ, which isn't calculated. Correlations that make electrons heavier are left out."], "structure": {"cell": {"a": 5.001, "b": 8.54, "c": 8.684}, "sites": [["Y", "2a", 0, 0, 0], ["Cu", "4h", 0, 0.2694, 0.5], ["Cu", "8k", 0.25, 0.25, 0.25], ["Al", "4g", 0, 0.3461, 0], ["Al", "4i", 0, 0, 0.3493], ["Al", "4j", 0.5, 0, 0.2027]], "relaxed_in": "r²SCAN", "starting_structure": "a calculated one from the Materials Project"}, "values": {"plasma_frequency_eV": 5.39, "rms_fermi_velocity_1e5_m_per_s": 8.22, "resistivity_times_mean_free_path_1e-16_ohm_m2": 14.5, "lowest_plasma_frequency_eV": 4.82, "highest_plasma_frequency_eV": 6.29, "resistivity_times_mean_free_path_along_best_axis_1e-16_ohm_m2": 10.6, "resistivity_times_mean_free_path_along_worst_axis_1e-16_ohm_m2": 17.9}, "ground_state": {"method": "r²SCAN", "program": "dft", "energy_above_hull_meV_per_atom": 4, "magnetic_order": "none"}, "notes_on_the_results": {"notes": ["The plasma frequency is 6.29 eV along a, 4.93 along b and 4.82 along c, with a root mean square of 5.39. On their own k-mesh, these sums have 0.23 states per eV and atom at the Fermi level.", "The resistivity times λ is 10.6 × 10⁻¹⁶ Ω m² along a, 17.5 along c and 17.9 along b, with a harmonic mean of 14.5."]}, "run_times": {"this_property": ["r²SCAN single point with band energies, 2 runs (13 atoms, 256 k-points): 9 s (bands at 72 k-points) and 11 s (bands at 200 k-points) on 16 vCPUs (AMD EPYC).", "r²SCAN single point with band energies, 6 runs (13 atoms, 256 k-points): from 38 s (bands at 320 k-points) to 1.7 min (bands at 622 k-points) on 4 vCPUs, summing to 6.5 min.", "BoltzTraP2, band interpolation and Boltzmann transport, 4 runs (13 atoms, 6 bands): from 8 s (200 irreducible k-points) to 14 s (1,245 irreducible k-points) on 4 vCPUs (Intel Xeon), summing to 41 s.", "Together these used 34 vCPU-minutes."]}}